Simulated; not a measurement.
{"formula": "MgRhIr2B", "space_group": "P4/mmm", "property": "Mössbauer parameters", "of": {"nucleus": "193Ir"}, "method": {"name": "r²SCAN", "program": "dft", "known_error": "These runs use's own PAW data, which differ from the ground state's."}, "notes": ["Spin–orbit coupling is left out, which can move the gradients at and beside Ir. In our tests it moved some heavy elements' by next to nothing, and Bi's in Bi₂Se₃ by over half."], "structure": {"cell": {"a": 4.082, "c": 4.078}, "sites": [["Mg", "1a", 0, 0, 0], ["Rh", "1c", 0.5, 0.5, 0], ["Ir", "2e", 0, 0.5, 0.5], ["B", "1d", 0.5, 0.5, 0.5]], "relaxed_in": "r²SCAN", "starting_structure": "a calculated one from the Alexandria database"}, "values": {"sites": {"Ir": {"isomer_shift_mm_per_s": -0.4, "quadrupole_splitting_mm_per_s": -3.47, "Vzz_1e21_V_per_m2": -21.9, "asymmetry": 0.43, "Vzz_axis": "at right angles to c (towards a neighbouring B)"}}}, "ground_state": {"method": "r²SCAN", "program": "dft", "energy_above_hull_meV_per_atom": 85, "magnetic_order": "none"}, "notes_on_the_results": {"notes": ["The parameters are for atoms at rest. Velocities are for the γ ray of 73 keV. The splitting has the sign of eQVzz, for the ground level's tabulated quadrupole moment Q of +751 mb (Stone, IAEA, INDC(NDS)-0833, 2021).", "By Löwdin's projections in the DFT code, Ir's d orbitals hold 8.05 electrons, and dxy + dx²−y² − (dxz + dyz)/2 − dz² is +0.44, with z along the axis of Vzz. These counts move charge from anions to cations, so they compare only between sites with like neighbours, and to about 0.03 electron. A positive imbalance makes Vzz more positive, but uneven p orbitals, which aren't counted, often outweigh it.", "The isomer shift is against Ir metal, from the density at the nucleus by a straight line that is fitted to the measured shifts of 7 sites. So few sites make the known error itself unsure, and five of them are complex ions, which we calculated in salts of our own choice."]}, "run_times": {"this_property": ["r²SCAN single point with electric field gradients (5 atoms, 5,488 k-points): 19 s on 4 vCPUs (Intel Xeon).", "r²SCAN single point with electric field gradients on a coarser k-mesh as a check (5 atoms, 2,662 k-points): 29 s on 4 vCPUs (Intel Xeon).", "r²SCAN single point (5 atoms, 1,296 k-points): 12 s on 4 vCPUs (AMD EPYC).", "Together these used 4.0 vCPU-minutes."]}}